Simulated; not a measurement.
{"material": "amorphous Ba₂Nd₂O₅ on 4H-SiC", "family": "amorphous insulators on GaN and silicon carbide", "design": {"channel": "4H-SiC", "host": "Nd", "guest": "Ba", "share": 0.5, "nitrogen": 0}, "what": "one cell of amorphous Ba₂Nd₂O₅", "formula": "Ba20Nd20O50", "method": "Quenched from the melt with the learned potential PET-MAD, which also gave the vibrations, and relaxed with its cell in r²SCAN (our DFT code). The gap with vibrations is from one snapshot, so its difference from the gap at rest is noisy. A gap is at Γ. It passes over one filled level for every 20 anions, and up to as many empty ones that are spread over fewer than ten atoms. The optical permittivity is from r²SCAN in VASP.", "check_against_measurements": {"summary": "Barriers for holes were compared with 18 photoemission values from three groups, mostly of simple oxides on GaN. A change of insulator within one group's values was 0.63 eV off, against 1.03 eV for predicting no change, but among the metal oxides alone it was hardly better than predicting no change. Barriers for electrons failed the same check (1.6 eV off, no better than no change), and oxynitrides, the interface's own dipole and the other properties are unchecked.", "properties": {"barrier for holes": {"bar": "missed, with an error in a change of 0.63 eV, where 0.5 was allowed and predicting no change gives 1.03", "least_change_taken_as_resolved": "0.65 eV"}}, "failed": {"barrier for electrons": "an error in a change of 1.63 eV, against a bar of 0.50 and 1.60 for predicting no change"}}, "known_limit": "Against 12 measured cases on GaN and SiC, ten of this method's conduction edges were within about 0.8 eV, as often high as low. MgO's was about 3 eV too low, and that of an oxide of Al and Ti 1.5 eV too high. So a change in the barrier for electrons between insulators was no better than predicting none. Where our DFT code holds a lanthanide's 4f shell in the core, it uses pslibrary's PAW files with an added f projector. That projector was set by agreement with VASP, so a repeat in VASP isn't wholly independent.", "caveats": ["The learned potential treated Nd as La. DFT has Nd with its 4f shell in the core, so the edges leave out any 4f levels.", "By our own rule, a cell is partly crystallised if its cations' strongest Bragg peak is over half a perfect crystal's. Glassy ones have 0.15 to 0.4 of it, and some lie between.", "The hybrid's gaps of these glasses can miss those of real films by about 2 eV either way. Silica's is 9.9 eV against a measured 8.9 (Afanas'ev and Stesmans, 2000), and MgO's barriers on GaN are 2.3 eV for holes and 0.1 for electrons, against a measured 1.2 and 2.8 (Supardan and colleagues, 2019)."], "quench_ps": 14.1, "partly_crystallised": false, "density_g_cm3": 5.61, "optical_permittivity_zz": 3.762, "gap_ev": {"r2scan": 2.654, "hse06": 3.521, "dielectric_dependent_pbe0": 4.373, "dielectric_dependent_pbe0_with_vibrations": 4.034}, "cations": {"Ba": {"anions_around": 5.0, "median_bond_angstrom": 2.656}, "Nd": {"anions_around": 5.6, "median_bond_angstrom": 2.385}}, "largest_force_left_ev_angstrom": 0.086, "structure_from_learned_potential": {"lattice_angstrom": [[12.705, 0.0, 0.0], [0.0, 12.705, 0.0], [0.0, 0.0, 12.705]], "sites_fractional": [["O", 0.8248, 0.3857, 0.6743], ["O", 0.081, 0.0034, 0.8158], ["Nd", 0.3693, 0.1996, 0.9311], ["Ba", 0.7814, 0.4297, 0.9433], ["O", 0.033, 0.4317, 0.555], ["Ba", 0.4305, 0.1879, 0.2631], ["Ba", 0.9405, 0.9114, 0.1472], ["Ba", 0.9176, 0.6507, 0.6437], ["O", 0.893, 0.7478, 0.0366], ["Nd", 0.0053, 0.3673, 0.7289], ["O", 0.9571, 0.7613, 0.2798], ["Nd", 0.9131, 0.6121, 0.1647], ["O", 0.394, 0.3777, 0.8701], ["Ba", 0.1261, 0.9381, 0.3776], ["Nd", 0.4474, 0.4425, 0.0486], ["Nd", 0.9597, 0.1337, 0.9024], ["O", 0.1752, 0.7302, 0.9372], ["O", 0.8299, 0.8364, 0.5718], ["O", 0.5146, 0.0831, 0.9263], ["Ba", 0.6207, 0.2358, 0.4708], ["Ba", 0.0963, 0.4026, 0.0536], ["O", 0.4554, 0.265, 0.0795], ["O", 0.5179, 0.0119, 0.1949], ["O", 0.6467, 0.1997, 0.2706], ["O", 0.5795, 0.81, 0.9642], ["Nd", 0.4867, 0.0227, 0.7575], ["O", 0.4112, 0.788, 0.1508], ["O", 0.8899, 0.5936, 0.4561], ["O", 0.0707, 0.5332, 0.2226], ["Ba", 0.1193, 0.3793, 0.3547], ["O", 0.0708, 0.2708, 0.8789], ["O", 0.7702, 0.0983, 0.5384], ["O", 0.071, 0.5334, 0.7875], ["O", 0.2485, 0.5163, 0.433], ["Nd", 0.6832, 0.9358, 0.5682], ["Nd", 0.9136, 0.2153, 0.2064], ["O", 0.2713, 0.0488, 0.2927], ["O", 0.4358, 0.3014, 0.4543], ["O", 0.6105, 0.5072, 0.0137], ["Nd", 0.1992, 0.9118, 0.9269], ["Nd", 0.1731, 0.0879, 0.1469], ["O", 0.274, 0.5144, 0.024], ["O", 0.6328, 0.9019, 0.3986], ["Nd", 0.4613, 0.9301, 0.0387], ["Ba", 0.5916, 0.6766, 0.1195], ["Nd", 0.6754, 0.421, 0.2364], ["O", 0.9552, 0.1879, 0.6692], ["O", 0.7496, 0.0028, 0.0941], ["Nd", 0.9327, 0.1283, 0.4803], ["Ba", 0.0897, 0.6619, 0.3899], ["Nd", 0.188, 0.5244, 0.5984], ["O", 0.4997, 0.4853, 0.223], ["Ba", 0.2534, 0.7979, 0.6273], ["Ba", 0.4171, 0.8868, 0.328], ["Ba", 0.4441, 0.4897, 0.4102], ["O", 0.7425, 0.5939, 0.2296], ["O", 0.947, 0.525, 0.0026], ["Ba", 0.4851, 0.7313, 0.8039], ["O", 0.0973, 0.2567, 0.1987], ["Ba", 0.414, 0.3086, 0.6651], ["Nd", 0.256, 0.5035, 0.8401], ["Nd", 0.6912, 0.0232, 0.264], ["Nd", 0.9505, 0.9332, 0.6903], ["Ba", 0.7864, 0.7373, 0.3826], ["Ba", 0.236, 0.69, 0.1239], ["Ba", 0.7656, 0.8743, 0.926], ["O", 0.141, 0.9095, 0.1059], ["O", 0.2915, 0.0581, 0.0143], ["O", 0.9283, 0.2869, 0.3832], ["Ba", 0.6578, 0.1764, 0.0368], ["O", 0.5856, 0.155, 0.6728], ["Nd", 0.0076, 0.6733, 0.9057], ["O", 0.9228, 0.7888, 0.7945], ["O", 0.8922, 0.0588, 0.3095], ["O", 0.325, 0.6137, 0.7122], ["O", 0.0656, 0.012, 0.5502], ["Ba", 0.1606, 0.1459, 0.6863], ["O", 0.9916, 0.1032, 0.0748], ["O", 0.7999, 0.2322, 0.8911], ["O", 0.6785, 0.4169, 0.4165], ["O", 0.2198, 0.3693, 0.6956], ["Nd", 0.8517, 0.4249, 0.4906], ["O", 0.3492, 0.1422, 0.7541], ["O", 0.5506, 0.8684, 0.6763], ["Nd", 0.7667, 0.1912, 0.7159], ["O", 0.0994, 0.6942, 0.5925], ["O", 0.3695, 0.8892, 0.8523], ["O", 0.2555, 0.8142, 0.4339], ["O", 0.8214, 0.0202, 0.782], ["O", 0.8014, 0.3394, 0.1276]]}, "structure_after_r2scan": {"lattice_angstrom": [[12.087, 0.045, -0.08], [0.045, 11.852, -0.294], [-0.08, -0.294, 13.296]], "sites_fractional": [["O", 0.8077, 0.3994, 0.6571], ["O", 0.099, 0.0139, 0.7904], ["Nd", 0.338, 0.192, 0.9351], ["Ba", 0.8349, 0.4527, 0.9735], ["O", 0.024, 0.4646, 0.5703], ["Ba", 0.348, 0.1854, 0.2513], ["Ba", 0.8962, 0.891, 0.1246], ["Ba", 0.8885, 0.6395, 0.6575], ["O", 0.8344, 0.7124, 0.0081], ["Nd", 0.9946, 0.3735, 0.7207], ["O", 0.9799, 0.7586, 0.2671], ["Nd", 0.9408, 0.5808, 0.1912], ["O", 0.3792, 0.3791, 0.8981], ["Ba", 0.1007, 0.937, 0.3346], ["Nd", 0.4492, 0.4409, 0.066], ["Nd", 0.9772, 0.128, 0.8997], ["O", 0.206, 0.7064, 0.912], ["O", 0.8519, 0.9152, 0.5436], ["O", 0.5261, 0.0829, 0.9325], ["Ba", 0.5807, 0.2258, 0.4483], ["Ba", 0.1342, 0.383, 0.1116], ["O", 0.4144, 0.2604, 0.0869], ["O", 0.5024, 0.0504, 0.2118], ["O", 0.7079, 0.2173, 0.2408], ["O", 0.5487, 0.8084, 0.934], ["Nd", 0.4945, 0.0214, 0.7715], ["O", 0.4386, 0.7816, 0.143], ["O", 0.8614, 0.6051, 0.4668], ["O", 0.0829, 0.4969, 0.2793], ["Ba", 0.1447, 0.3574, 0.4145], ["O", 0.1499, 0.2009, 0.9746], ["O", 0.7583, 0.149, 0.5324], ["O", 0.0326, 0.5493, 0.8028], ["O", 0.2525, 0.5398, 0.497], ["Nd", 0.6758, 0.9711, 0.5708], ["Nd", 0.9168, 0.2139, 0.2273], ["O", 0.2504, 0.9785, 0.2165], ["O", 0.38, 0.2961, 0.4242], ["O", 0.6423, 0.4286, 0.0517], ["Nd", 0.2177, 0.8909, 0.8697], ["Nd", 0.1445, 0.0533, 0.0916], ["O", 0.2806, 0.5272, 0.053], ["O", 0.6132, 0.9383, 0.4087], ["Nd", 0.4809, 0.9398, 0.0562], ["Ba", 0.6351, 0.6937, 0.0883], ["Nd", 0.685, 0.4295, 0.239], ["O", 0.966, 0.1889, 0.644], ["O", 0.6841, 0.9254, 0.1174], ["Nd", 0.9258, 0.0996, 0.4791], ["Ba", 0.0856, 0.6524, 0.4192], ["Nd", 0.179, 0.5615, 0.6472], ["O", 0.499, 0.4709, 0.2323], ["Ba", 0.2476, 0.8553, 0.5741], ["Ba", 0.4154, 0.8756, 0.3119], ["Ba", 0.4373, 0.498, 0.4081], ["O", 0.7547, 0.6107, 0.2337], ["O", 0.0262, 0.5535, 0.0371], ["Ba", 0.4818, 0.7182, 0.7761], ["O", 0.1147, 0.2004, 0.2213], ["Ba", 0.4079, 0.3543, 0.7138], ["Nd", 0.2284, 0.5131, 0.8846], ["Nd", 0.6801, 0.0276, 0.2666], ["Nd", 0.9708, 0.9233, 0.6833], ["Ba", 0.7951, 0.7639, 0.3773], ["Ba", 0.2357, 0.725, 0.1137], ["Ba", 0.7401, 0.8831, 0.8808], ["O", 0.0746, 0.8834, 0.0088], ["O", 0.3034, 0.9992, 0.9904], ["O", 0.942, 0.2722, 0.4004], ["Ba", 0.6383, 0.2021, 0.0533], ["O", 0.5963, 0.1313, 0.6687], ["Nd", 0.0027, 0.7027, 0.9232], ["O", 0.9099, 0.7939, 0.7931], ["O", 0.88, 0.033, 0.3034], ["O", 0.337, 0.5619, 0.7489], ["O", 0.0957, 0.0013, 0.5316], ["Ba", 0.1811, 0.1481, 0.6614], ["O", 0.9372, 0.1011, 0.0665], ["O", 0.8891, 0.287, 0.8527], ["O", 0.6597, 0.4104, 0.4158], ["O", 0.1882, 0.3693, 0.7213], ["Nd", 0.8409, 0.4155, 0.4878], ["O", 0.3583, 0.1565, 0.764], ["O", 0.6138, 0.8718, 0.7033], ["Nd", 0.7784, 0.2064, 0.7035], ["O", 0.0873, 0.7429, 0.6292], ["O", 0.3539, 0.8833, 0.7483], ["O", 0.2436, 0.8019, 0.393], ["O", 0.843, 0.0436, 0.7851], ["O", 0.8719, 0.3889, 0.158]]}, "run_times": ["r²SCAN and HSE06 on the channel's crystal in our DFT code (8 atoms): 8 s on 16 vCPUs (Intel Xeon).", "melt, quench and vibrations of the glass with PET-MAD, 6 runs (90 atoms): 1,084 to 1,585 s each on 4 vCPUs (AMD EPYC).", "r²SCAN relaxation of the glass in our DFT code, 6 runs (90 atoms): 203 to 936 s each on 16 vCPUs (AMD EPYC, Intel Xeon).", "levels of the glass in our DFT code, once with HSE06 and twice with dielectric-dependent PBE0, 6 runs (90 atoms): 260 to 542 s each on 16 vCPUs (AMD EPYC).", "melt and quench of the insulator on the channel with PET-MAD, 10 runs (261 atoms): 776 to 1,365 s each on 16 vCPUs (AMD EPYC, Intel Xeon).", "r²SCAN relaxation of the stack in our DFT code, 10 runs (357 atoms): 245 to 830 s each on 16 vCPUs (AMD EPYC, Intel Xeon)."]}